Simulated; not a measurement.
{"property": "core-level binding energies and their shifts (XPS)", "surface": "bare β-Si₃N₄(0001)", "series": ["Core levels after adsorption of the compounds MMe3 on bare β-Si₃N₄(0001), changing the central atom M", "Core levels after adsorption of InMe3 on β-Si₃N₄(0001), changing how the surface is ended"], "slab": "The slab was cut from the bulk crystal, with five atomic planes. Its lowest layers are held at the bulk's places, and their cut bonds are capped with H. Its top was annealed with the learned potential PET-MAD-S 1.6, and r²SCAN+rVV10 then chose among several forms. Here its cell has 45 Si, 60 N, 27 H, In and 3 C in all, on 1.50 nm², which makes 0.67 of the added species per nm². This is the cleaved face, whose threefold Si and twofold N atoms have states in the gap. The crystal's own narrow channels run straight through the slab, to its held back. The clean face is metastable, as a rearranged form of a slab of 123 atoms lies about 1.5 eV lower in r²SCAN+rVV10.", "definition": "A binding energy is the energy that takes one electron out of that atom's core shell, with the other electrons relaxed and the nuclei held, as in the main line of an X-ray photoelectron spectrum (XPS). It counts from the clean face's vacuum level, with the substrate's own lines held where they are on the clean face, as spectra are aligned in practice. A measured spectrum counts from the sample's Fermi level, and so lies several eV lower, so it's the distances between the lines here, the substrate's included, that compare with one. A shift is this line less the other, so that a positive one is a higher binding energy. Its initial-state part is the change in the depth of the shell's Kohn–Sham level without a hole, and its final-state part is the rest, which is negative where the hole is better screened. Satellites, multiplets and vibrations are left out.", "method": "Plane-wave PAW DFT in VASP 6.6.1, in r²SCAN, HSE06 and PBEsol, all on that one structure, with a cutoff of 450 eV, real-space projectors, Gaussian smearing of 0.05 eV, the Γ point, and the Coulomb kernel cut off across the vacuum. The PAW files are Si_GW, N_GW, H, In_d and C. Each energy is the difference of two self-consistent total energies, with and without the hole (ΔSCF). The hole is spherical and has no spin, and the rest of the core is frozen. The runs have no spin. The electron leaves the slab. Our own classical correction turns the thin slab, with a hole in every cell, into a thick solid with one hole. It treats the hole as a charge in a layered dielectric (after Komsa and Pasquarello, Phys. Rev. Lett. 110, 095505, 2013), whose permittivity is the slab's own answer to a field in r²SCAN. With a hole the bands' fillings are held, with few or no empty bands, so VASP's warnings of too few bands and of their order are expected. The energy is minimised until a step gains under 3 meV, or for at most 16 steps (twice, if those still gain over 30), in PBEsol from the ground state's orbitals, and then in each other functional from the last one's. That aims at the state which grows out of the ground state, though where the hole pulls an empty level down, electrons can drift into it. Charges are Bader's, from critic2, and count the hole's own. They're only a rough guide to a shift, since a hole makes its atom's basin swell, and the border between two atoms of one element moves easily. So a species' gain of Bader electrons overstates what the hole draws from the slab, most of all where its atom is bonded to the surface. A bond here is a distance within about 0.4 Å of the sum of two covalent radii.", "scale": "The calculation gives only differences, so each functional is made to match one measured line of each element, which no shift depends on: In 3d5/2 at 443.9 eV from the Fermi level in indium (as given by the X-Ray Data Booklet), with HSE06 made to match r²SCAN on InMe3 gas instead; C 1s at 290.84 eV in CH4 gas (as given by Wang and Chong, 2025); Si 2p3/2 at 107.1 eV in SiH4 gas (our estimate from the 107.3 eV that Ozaki et al., 2016 give for Si 2p, which we take for the doublet's centre); N 1s at 405.52 eV in NH3 gas (as given by Jana and Herbert, 2023). ", "known_errors": "Our lab check was on OH, water and small molecules on oxides, half of them on TiO₂. r²SCAN missed 14 measured shifts between two lines of one element in one sample by 0.30 eV on average, or 11% of their mean size (HSE06 by 0.31 eV and PBEsol by 0.29 eV), and by 1.1 at most, and had the right sign in 14 of the 14 of 0.2 eV or more. It missed 4 distances between lines of unlike elements by 0.34 eV on average, or 0.16% (HSE06 by 0.26 eV and PBEsol by 0.53 eV), and by 0.5 at most. That met our own marks. It had no case like this one, with such a species on this sort of substrate, so these values' errors may be larger. The scale of In is set in a metallic crystal, and carries over to other materials less well. On such scales r²SCAN's binding energies of gases were off from measurements by -0.1 to +0.1 eV for Sn, -1.2 to -0.3 eV for Ti, -1.1 to -0.3 eV for Cr, +0.3 to +0.4 eV for Fe and +0.2 to +0.9 eV for Co (at most 0.3%), and no other element was tested. A distance between such a line and another element's has that error too, and shifts between like compounds should be surer. On the molecules by which we chose the PAW files, r²SCAN's shifts differed on average from those of all-electron PySCF, whose whole core relaxes, by 0.04 eV for In (2%; 3 molecules; 0.08 eV in the final-state part alone), 0.05 eV for C (1%; 10 molecules; 0.03 eV in the final-state part alone), 0.18 eV for Si (7%; 6 molecules; 0.11 eV in the final-state part alone) and 0.04 eV for N (1%; 8 molecules; 0.02 eV in the final-state part alone). In tests on a few insulators and semiconductors, a line moved by 0.03 eV on average and 0.16 at most with the holes twice as far apart, at the same coverage (21 holes, in PBEsol); by 0.03 eV on average and 0.10 at most with a thicker slab (9 holes, in PBEsol); by 0.01 eV on average and 0.08 at most with a finer k-mesh (15 holes, in PBEsol); by 0.03 eV on average and 0.13 at most with a cutoff of 600 eV and exact projectors (9 holes, in r²SCAN). Between our thin slabs of one compound, the distance of the substrate's own lines from each other varies by up to about 0.4 eV (0.7 in SrTiO₃). No shift of a surface species from a free molecule was checked against measurements, and such a one also has the error of the face's vacuum level. The lines are for this coverage, and include the field of the species in the other cells. In three PBEsol tests outside metals, a quarter of the coverage moved a line by 0.14 to 0.37 eV, or 14 to 27% of the species' change to the vacuum level. A line also depends on its structure: bonds 0.02 Å shorter moved one molecule's Hf 4f by 0.22 eV.", "doubts_on_the_structure": ["It counts as whole, but has 1 In–C bond stretched by over 18%, and so has gone part of the way to a reaction."], "substrate": {"about": "Its own lines are of a hole on one atom near the clean slab's middle, which is only 3 Å under its outermost atoms, moved by their initial-state shifts to the mean of that element's atoms there.", "binding_energy_eV": {"Si 2p3/2": {"r²SCAN": 106.81, "HSE06": 106.81, "PBEsol": 106.73}, "N 1s": {"r²SCAN": 402.64, "HSE06": 402.66, "PBEsol": 402.81}}, "standard_deviation_of_those_atoms'_levels_in_r²SCAN_eV": {"Si": 0.15, "N": 0.25}, "electronic_permittivity_in_the_slab's_middle_in_r²SCAN": 4.3, "change_of_the_vacuum_level_from_the_clean_face's_in_r²SCAN_eV": -0.73}, "lines": [{"line": "In 3d5/2", "atom": "In1", "which_is": "In in InMe3, bonded to 2 C, and to N of the surface", "atoms_like_it_with_itself": 1, "bond_lengths_ang": {"C": [2.13, 2.16], "surface N": [2.22]}, "height_over_the_clean_face's_outermost_heavy_atom_ang": 1.9, "binding_energy_eV": {"r²SCAN": 450.91, "HSE06": 450.92, "PBEsol": 450.83}, "shifts": [{"from": "free InMe3's In bonded to 3 C", "eV": {"r²SCAN": 0.41, "HSE06": 0.43, "PBEsol": 0.32}, "initial-state_part_in_r²SCAN_eV": 1.67, "final-state_part_in_r²SCAN_eV": -1.26}], "in_r²SCAN": {"bader_charge_without_and_with_the_hole_e": [1.3, 1.67], "species'_gain_of_bader_electrons_with_the_hole": 0.25, "correction_for_the_hole's_images_already_included_eV": 2.17}}, {"line": "C 1s", "atom": "C2", "which_is": "C in InMe3, bonded to 3 H, and to Si of the surface", "atoms_like_it_with_itself": 1, "bond_lengths_ang": {"H": [1.09, 1.09, 1.09], "surface Si": [1.87]}, "height_over_the_clean_face's_outermost_heavy_atom_ang": 1.5, "binding_energy_eV": {"r²SCAN": 289.71, "HSE06": 289.71, "PBEsol": 289.75}, "shifts": [{"from": "free InMe3's C bonded to 3 H and In", "eV": {"r²SCAN": 0.35, "HSE06": 0.32, "PBEsol": 0.27}, "initial-state_part_in_r²SCAN_eV": 1.3, "final-state_part_in_r²SCAN_eV": -0.95}], "in_r²SCAN": {"bader_charge_without_and_with_the_hole_e": [-0.74, -1.43], "species'_gain_of_bader_electrons_with_the_hole": 0.23, "correction_for_the_hole's_images_already_included_eV": 2.11}}, {"line": "C 1s", "atom": "C3", "which_is": "C in InMe3, bonded to 3 H and In", "atoms_like_it_with_itself": 2, "bond_lengths_ang": {"H": [1.09, 1.09, 1.09], "In": [2.13]}, "height_over_the_clean_face's_outermost_heavy_atom_ang": 2.3, "binding_energy_eV": {"r²SCAN": 289.41, "HSE06": 289.46, "PBEsol": 289.51}, "shifts": [{"from": "free InMe3's C bonded to 3 H and In", "eV": {"r²SCAN": 0.07, "HSE06": 0.07, "PBEsol": 0.04}, "initial-state_part_in_r²SCAN_eV": 1.28, "final-state_part_in_r²SCAN_eV": -1.21}], "in_r²SCAN": {"bader_charge_without_and_with_the_hole_e": [-0.39, -1.22], "species'_gain_of_bader_electrons_with_the_hole": 0.17, "range_of_the_like_atoms'_initial-state_shifts_from_this_one_eV": [0.0, 0.19], "correction_for_the_hole's_images_already_included_eV": 2.24}}, {"line": "Si 2p3/2", "atom": "Si4", "which_is": "surface Si bonded to 3 N, and to C of the species", "atoms_like_it_with_itself": 1, "bond_lengths_ang": {"N": [1.63, 1.8, 1.84], "species C": [1.87]}, "height_over_the_clean_face's_outermost_heavy_atom_ang": -0.2, "binding_energy_eV": {"r²SCAN": 106.06, "HSE06": 106.07, "PBEsol": 106.04}, "shifts": [{"from": "the substrate's own line", "eV": {"r²SCAN": -0.75, "HSE06": -0.74, "PBEsol": -0.69}, "initial-state_part_in_r²SCAN_eV": -0.77, "final-state_part_in_r²SCAN_eV": 0.02}], "in_r²SCAN": {"bader_charge_without_and_with_the_hole_e": [2.99, 2.71], "correction_for_the_hole's_images_already_included_eV": 1.92}}, {"line": "N 1s", "atom": "N5", "which_is": "surface N bonded to 2 Si, and to In of the species", "atoms_like_it_with_itself": 1, "bond_lengths_ang": {"Si": [1.63, 1.75], "species In": [2.22]}, "height_over_the_clean_face's_outermost_heavy_atom_ang": -0.2, "binding_energy_eV": {"r²SCAN": 402.8, "HSE06": 402.87, "PBEsol": 402.97}, "shifts": [{"from": "the substrate's own line", "eV": {"r²SCAN": 0.16, "HSE06": 0.22, "PBEsol": 0.16}, "initial-state_part_in_r²SCAN_eV": 0.5, "final-state_part_in_r²SCAN_eV": -0.34}], "in_r²SCAN": {"bader_charge_without_and_with_the_hole_e": [-2.11, -1.63], "correction_for_the_hole's_images_already_included_eV": 1.94}}], "agreement_of_the_functionals": {"shifts_whose_sign_they_agree_on": 4, "shifts_whose_sign_they_disagree_on": 0, "other_shifts_within_0.1_eV_of_zero_in_one_or_more": 1, "their_mean_span": "0.07 eV, or 19% of the shifts' mean size"}, "clean_face's_top_atoms'_binding_energies_in_r²SCAN_eV": ["N bonded to 3 Si, 0.0 Å deep: 404.16", "Si bonded to 3 N, 0.5 Å deep: 107.24", "N bonded to 2 Si, 0.2 Å deep: 401.74", "Si bonded to 4 N, 1.6 Å deep: 106.64", "N bonded to 3 Si, 1.7 Å deep: 402.12", "N bonded to 3 Si, 1.7 Å deep: 402.98"], "structure": {"about": "In Å, with z along the outward normal. The atoms with lines are numbered, and the rest of the species and the slab's nearest atoms follow.", "cell_ang": [[13.158, 0.0, 0.0], [-6.579, 11.395, 0.0], [0.0, 0.0, 22.0]], "atoms": ["In1 0.00 0.00 0.00", "C2 -1.15 2.46 -0.39", "C3 1.92 0.78 0.49", "Si4 -1.69 3.19 -2.02", "N5 -0.77 -0.08 -2.08", "H -0.06 2.33 -0.36", "H -1.40 3.19 0.38", "H -1.75 1.57 -0.18", "C -1.62 -1.09 0.93", "H -2.52 -1.04 0.31", "H -1.86 -0.64 1.89", "H -1.36 -2.13 1.09", "H 2.66 -0.02 0.50", "H 2.18 1.51 -0.27", "H 1.85 1.25 1.47", "Si -1.65 -1.43 -2.35", "N -3.31 3.36 -2.09", "Si -0.34 0.84 -3.50", "N -1.05 2.40 -3.50", "N -0.84 4.81 -1.89", "N 1.64 3.41 -2.08", "N 3.33 -0.46 -2.08", "N 1.38 0.99 -3.49", "N -0.80 -2.85 -1.86", "N -2.78 -1.45 -3.58", "Si -4.18 3.42 -3.48", "N -0.85 0.01 -4.99", "Si -1.54 3.18 -4.98", "Si 0.81 4.76 -2.33", "N 1.31 -1.79 -3.57", "Si -1.63 6.25 -2.35", "Si 0.88 -2.88 -2.35", "N -3.26 3.35 -5.01", "Si 2.07 2.59 -3.47", "Si -1.85 -1.40 -5.06", "N -4.93 -0.38 -2.07", "N -0.82 4.78 -5.00", "Si 2.40 -0.41 -3.48", "N -2.78 6.13 -3.59"]}, "run_times": ["the ground state of a slab in VASP, in PBEsol and then r²SCAN and then HSE06, with its answer to a field (136 atoms): 1,383 s on 16 vCPUs (AMD EPYC).", "a core hole of a slab in VASP, in PBEsol and then r²SCAN and then HSE06, 5 runs (136 atoms): 561 to 783 s each on 16 vCPUs (AMD EPYC, Intel Xeon)."]}